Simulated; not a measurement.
{"formula": "RbK2As", "space_group": "Fm-3m", "property": "effective masses", "method": {"name": "r²SCAN+rVV10 without spin–orbit coupling or phonons, as the bare bands' conductivity masses, averaged over each edge's carriers at 300 K", "program": "The DFT code and BoltzTraP2 26.3.1", "known_error": "In our tests against HSE06 with spin–orbit coupling, r²SCAN's mean masses were 8% off for the electrons of 12 semiconductors and 13% off for the holes of nine, which were mostly too light."}, "notes": ["The distance to the next band is the least at one k-point, among the states within 0.1 eV of the edge.", "Spin–orbit coupling splits a degenerate valence top, and in our tests on nine cubic crystals made the holes' density-of-states mass 1.8 times lighter.", "The remaining notes are on the crystal's structure and ground state.", "The gap in r²SCAN+rVV10 is typically 20 to 30% too narrow, by our tests."], "caution": "Some of these results are doubtful; see the notes after them.", "structure": {"cell": {"a": 8.069}, "sites": [["Rb", "4a", 0, 0, 0], ["K", "8c", 0.25, 0.25, 0.25], ["As", "4b", 0.5, 0.5, 0.5]], "relaxed_in": "r²SCAN+rVV10", "starting_structure": "a calculated one from the Alexandria database"}, "values": {"electron_mass_mₑ": 0.18, "electron_density_of_states_mass_mₑ": 0.17, "effective_density_of_conduction_states_at_300_K_per_cm3": 1.8e+18, "conduction_bottom_at": "Γ", "distance_to_the_next_conduction_band_eV": 1.55, "hole_mass_mₑ": 1.7, "hole_density_of_states_mass_mₑ": 12, "effective_density_of_valence_states_at_300_K_per_cm3": 1e+21, "valence_top_at": "X", "distance_to_the_next_valence_band_eV": 0.0}, "ground_state": {"method": "r²SCAN+rVV10", "program": "dft", "energy_above_hull_meV_per_atom": 0, "magnetic_order": "none"}, "notes_on_the_results": {"notes": ["Two bands meet at the valence top, to within 5 meV.", "HSE06 puts the valence top at Γ, so the holes' masses may differ from these.", "The remaining notes are on the crystal's structure and ground state.", "An estimate puts this formula's other structure higher. It rests on a stored DFT result in the DFT code's r²SCAN, shifted by a fit to the scale of the DFT code's r²SCAN+rVV10. Only the shift depends on a structure that a learned potential relaxed."]}, "run_times": {"this_property": ["r²SCAN+rVV10 single point with band energies, 5 runs (4 atoms, 4×4×4 k-mesh): from 3 s (bands at 1 k-point) to 10 s (bands at 244 k-points) on 4 vCPUs (Intel Xeon), summing to 32 s.", "r²SCAN+rVV10 single point with band energies, 2 runs (4 atoms, 4×4×4 k-mesh, bands at 320 k-points): 5 to 7 s each on 16 vCPUs (Intel Xeon).", "BoltzTraP2, band interpolation and Boltzmann transport (4 atoms, 4 bands, 510 irreducible k-points): 16 s on 4 vCPUs (Intel Xeon).", "Together these used 6.4 vCPU-minutes."]}}